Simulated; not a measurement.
{"material": "amorphous Ni₇₆P₂₄", "nominal_atomic_percent": {"Ni": 76.0, "P": 24.0}, "how_its_cells_were_made": "The learned potential PET-MAD-S 1.6 cooled 6 melts of about 100 atoms (starting temperature 1600 to 1800 K) at 17 to 20 K/ps, with its pressure corrected to DFT's, to 45% of their starting temperature, and then to 300 K in a few ps. VASP, in r²SCAN at one k-point, with collinear spin from a ferromagnetic start, then relaxed each glass's atoms and volume at 0 K. So fast a quench leaves more disorder than a real glass has, and the composition may really crystallise or unmix.", "cell": "Number 1 of 6. One cell's values scatter about the glass's.", "atoms_in_the_cell": {"Ni": 76, "P": 24}, "structure": {"method": "A learned potential's quench, relaxed in r²SCAN by VASP.", "cubic_cell_side_angstrom": 10.264, "positions_angstrom": {"Ni": [[7.34, 6.38, 8.55], [8.59, 5.32, 6.73], [9.61, 5.09, 8.93], [6.49, 5.41, 0.43], [5.82, 8.33, 7.85], [8.4, 0.44, 2.26], [2.75, 5.7, 1.92], [0.2, 9.74, 7.55], [9.51, 7.39, 8.14], [6.23, 2.86, 3.45], [8.74, 9.39, 5.8], [6.23, 9.84, 1.57], [6.32, 0.82, 6.69], [7.56, 4.88, 4.02], [4.0, 9.57, 2.31], [1.89, 7.5, 3.91], [7.32, 4.06, 8.62], [0.44, 10.14, 1.69], [6.24, 6.19, 6.08], [6.92, 8.16, 10.11], [0.79, 3.19, 9.48], [1.91, 2.64, 4.55], [7.97, 9.53, 8.17], [3.05, 3.63, 8.47], [8.73, 6.47, 0.44], [9.65, 0.96, 9.49], [3.97, 8.91, 4.64], [5.68, 0.39, 3.94], [5.17, 4.82, 7.78], [9.88, 8.8, 3.7], [3.4, 1.02, 10.12], [7.78, 1.18, 4.76], [9.29, 2.92, 7.73], [0.17, 7.01, 5.8], [6.0, 7.83, 3.23], [3.1, 7.24, 9.51], [1.53, 5.96, 7.87], [9.41, 8.85, 10.12], [8.15, 8.24, 2.02], [2.75, 0.58, 5.79], [5.34, 5.45, 2.7], [8.33, 4.27, 1.6], [10.05, 3.78, 3.3], [0.76, 6.91, 10.12], [2.13, 8.51, 6.28], [0.4, 1.56, 6.23], [5.1, 2.68, 9.72], [5.59, 0.02, 9.38], [4.89, 7.45, 0.98], [0.47, 4.78, 1.1], [9.63, 6.26, 2.85], [4.74, 1.58, 1.83], [1.49, 5.17, 4.24], [4.58, 2.36, 5.37], [9.88, 2.28, 1.36], [2.05, 1.66, 2.31], [1.57, 9.5, 9.9], [4.25, 6.42, 4.74], [3.85, 3.54, 3.21], [10.2, 1.26, 3.81], [9.02, 3.16, 5.34], [3.36, 9.35, 8.27], [8.13, 7.22, 4.65], [4.19, 5.09, 10.2], [3.97, 6.87, 7.18], [2.25, 8.15, 1.53], [1.93, 9.91, 3.61], [6.77, 3.58, 6.05], [2.88, 3.29, 0.73], [7.08, 2.2, 1.05], [1.74, 1.27, 8.29], [4.12, 1.37, 7.7], [3.37, 4.48, 6.01], [0.77, 4.14, 6.47], [6.31, 8.76, 5.52], [7.4, 1.65, 8.87]], "P": [[7.71, 10.25, 0.08], [5.28, 3.67, 1.37], [1.35, 8.09, 8.3], [3.83, 7.4, 2.89], [5.29, 4.48, 4.78], [4.59, 9.69, 6.57], [0.65, 9.82, 5.33], [3.64, 1.1, 3.73], [8.33, 2.49, 3.08], [7.36, 6.25, 2.26], [1.32, 1.33, 0.25], [8.57, 1.05, 6.95], [2.03, 5.09, 9.84], [5.79, 2.7, 7.72], [2.32, 6.38, 5.83], [2.42, 2.6, 6.69], [1.78, 3.81, 2.57], [3.92, 9.24, 0.16], [8.82, 3.24, 9.93], [7.6, 9.37, 3.82], [7.8, 7.62, 6.81], [5.25, 6.63, 9.11], [0.11, 7.97, 1.67], [9.62, 5.25, 4.86]]}}, "density": {"method": "The volume that VASP's r²SCAN gave after the learned potential's quench.", "known_error": "Against 31 measured amorphous metals it was 3% high on average, and its root-mean-square error in a change was 9%.", "g_per_cm3": 7.99}}